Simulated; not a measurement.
{"formula": "MnNi5As", "space_group": "P4/mmm", "property": "plasma frequency and Fermi velocity", "method": {"name": "r²SCAN", "program": "The DFT code and BoltzTraP2 26.3.1", "known_error": "In our tests on 28 metals, its plasma frequencies missed the measured ones by 13% in the median and were mostly too high, most of all in the magnets Fe and FeSn, at 1.7 and 2.6 times the measured."}, "notes": ["BoltzTraP2 interpolated the bands from 1430 irreducible k-points. The sums over the Fermi surface are at 300 K, without spin–orbit coupling. The plasma frequency is Drude's, unscreened. All electrons are taken to have one mean free path λ, which isn't calculated. Correlations that make electrons heavier are left out.", "These are the figures of the magnetic order that is given, and can change much with that order.", "The remaining notes are on the crystal's structure and ground state.", "r²SCAN can give a metal moments that are too large, or that the real one lacks, and can choose the wrong order."], "values": {"plasma_frequency_eV": 4.32, "rms_fermi_velocity_1e5_m_per_s": 3.58, "resistivity_times_mean_free_path_1e-16_ohm_m2": 12.0, "lowest_plasma_frequency_eV": 4.06, "highest_plasma_frequency_eV": 4.78, "resistivity_times_mean_free_path_along_best_axis_1e-16_ohm_m2": 10.5, "resistivity_times_mean_free_path_along_worst_axis_1e-16_ohm_m2": 13.0, "spin_polarisation_of_current_percent": 55}, "structure": {"cell": {"a": 3.602, "c": 6.491}, "sites": [["Mn", "1a", 0, 0, 0], ["Ni", "1c", 0.5, 0.5, 0], ["Ni", "4i", 0, 0.5, 0.2728], ["As", "1d", 0.5, 0.5, 0.5]], "relaxed_in": "r²SCAN", "starting_structure": "a calculated one from the Alexandria database"}, "ground_state": {"method": "r²SCAN", "program": "dft", "energy_above_hull_meV_per_atom": 45, "magnetic_order": "ferromagnetic"}, "notes_on_the_results": {"notes": ["The plasma frequency is 4.06 eV in the ab plane and 4.78 along c, with a root mean square of 4.32.", "The resistivity times λ is 13.0 × 10⁻¹⁶ Ω m² in the ab plane and 10.5 along c, with a harmonic mean of 12.0.", "The mean plasma frequency is 3.80 eV for the majority spin and 2.05 eV for the minority spin, which add in squares. In these sums the two spins have 0.26 and 0.41 states per eV and atom, with root-mean-square velocities of 5.09 and 2.17 × 10⁵ m/s. With one relaxation time, the current's spin polarisation is 55%, in favour of the majority spin."]}, "run_times": {"this_property": ["r²SCAN single point with band energies, 9 runs (7 atoms, 1,024 k-points, spin-polarised): from 11 s (bands at 90 k-points) to 25 s (bands at 555 k-points) on 16 vCPUs (AMD EPYC), summing to 2.6 min.", "BoltzTraP2, band interpolation and Boltzmann transport, 4 runs (7 atoms): from 7 s (11 bands, 90 irreducible k-points) to 24 s (13 bands, 1,430 irreducible k-points) on 4 vCPUs (AMD EPYC), summing to 51 s.", "Together these used 46 vCPU-minutes."]}}